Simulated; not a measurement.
{"material": "amorphous SiO₂/largely crystalline HfO₂ with an oxide layer of 75% Ga and 25% W", "family": "dipole layers between amorphous silica and largely crystalline hafnia", "design": {"dopant": "W", "codopant": "Ga", "share": 75}, "added_cations_1e14_per_cm2": {"Ga": 5.44, "W": 1.81}, "method": "Learned potentials made this structure. NEP89 quenched the two films, and PET-MAD relaxed them, and then, with every mass set to 25 u, melted the middle of the stack at 5000 K, held it at 3200 K for 4.5 ps, cooled it to 1400 K in 9 ps and then to 100 K, and relaxed it. r²SCAN at 500 eV (PAW, Γ point, dipole correction) then relaxed it for up to 12 steps, towards 0.12 eV/Å. Atoms tagged 0 stayed where the potentials put them, and those tagged 2 moved as one body. The undoped stacks' and crystalline oxides' values were calculated beforehand in the DFT code, with the same PAW files. A threshold shift is the vacuum step of a blank, which is the same stack with a layer of HfO₂, less this stack's.", "check_against_measurements": "This method missed its check: for six elements, differences between mean shifts were 0.32 V off, where 0.25 was allowed and predicting no change gives 0.44. That supports a large change's direction, and not its size. The other quantities are unchecked. No measured shift was compared for Ga. No measured shift was compared for W.", "limits": "There is no silicon channel, gate metal or fixed charge, and the layer was put at the interface by hand. The potentials have no explicit long-range electrostatics. PET-MAD's energies favour large dipoles more than r²SCAN's do, so it probably exaggerates differences between layers. The slab's free faces can set its gap. The melt's height is fixed by an assumed volume for each oxide, which the added thickness mostly repeats.", "note": "This is one small glass. Its step scatters from glass to glass by 0.6 to 1.2 V, depending on the layer, so only the mean of many is a prediction. A state's shares are as the DFT code divides it among the atoms, and another division would give other shares.", "zero_of_the_shifts": "The blank only adds HfO₂ to HfO₂, which should shift nothing, yet its vacuum step lies 0.26 ± 0.05 V from that of the stack with no layer, for an unknown cause. So the zero of these shifts is unsure by about that much, and those from the blank were mostly more negative than the measured ones.", "threshold_shift_of_all_cells_V": {"mean": 0.185, "standard_error": 0.071, "cells": 127, "mean_from_the_stack_with_no_layer": 0.453}, "r2SCAN": {"vacuum_step_hafnia_less_silica_eV": -1.834, "slab_gap_eV": 3.185, "highest_filled_state_shares": {"O": 0.94, "Si": 0.0, "Hf": 0.0, "Ga": 0.05, "W": 0.0}, "lowest_empty_state_shares": {"O": 0.39, "Si": 0.0, "Hf": 0.05, "Ga": 0.01, "W": 0.54}, "threshold_shift_V": 1.067, "largest_force_left_eV_per_angstrom": 0.082, "dopants": {"Ga": {"effective_coordination_number": 3.85, "oxygen_bond_angstrom": 1.855, "share_of_its_oxygens_on_Si": 0.11, "share_of_its_oxygens_on_Hf": 0.56}, "W": {"effective_coordination_number": 4.78, "oxygen_bond_angstrom": 1.843, "share_of_its_oxygens_on_Si": 0.1, "share_of_its_oxygens_on_Hf": 0.5}}, "Si_O_Si_bridges": 46, "oxygens_on_one_Si": 4, "O_O_bonds": 0}, "structure_from_the_learned_potentials": {"cell_angstrom": [10.5, 10.5, 29.0], "elements": "O Si Si O O Si Si O O Si O O O O O O Si Si O O O O O Si O O O O O Si O O Si Si Si O O O O O Si O Si O O Si O Si O O O O O O Si Si Si O Si O Si O O O O O Si Si Si O O O O O Hf O O O O O Hf O Hf O Hf O O O O Hf O O O O O Hf O Hf Hf O Hf O O Hf Hf O O O O Hf O O Hf O O Hf Hf O Hf Hf O Hf Hf O O O Hf O O O O Hf O Hf O O Hf Hf O O O O O O O Ga O O O W Ga Ga Ga O O O Ga O O O O W O O O Ga O", "tags": "10001001011011011111001100001111101001110010110010011001110010110010011122221221212122121122222112222121121211221221121211111121211221122211111111111111111111111111111", "positions_angstrom": [[0.384, 3.344, 12.328], [0.858, 0.258, 6.488], [0.683, 7.931, 6.14], [0.767, 7.976, 7.77], [6.245, 2.632, 12.594], [5.648, 7.048, 6.394], [1.409, 3.101, 6.553], [4.612, 5.842, 12.274], [6.904, 7.275, 5.342], [2.922, 1.378, 11.606], [0.334, 9.077, 12.078], [8.52, 2.298, 8.015], [4.376, 1.598, 11.004], [6.182, 0.091, 11.973], [2.857, 6.079, 7.86], [2.623, 10.34, 12.008], [3.238, 6.275, 13.017], [5.92, 1.58, 11.428], [9.614, 7.143, 10.864], [1.967, 8.757, 10.022], [10.346, 3.455, 6.294], [1.143, 9.414, 5.606], [2.743, 2.345, 12.885], [9.618, 8.731, 11.049], [4.306, 6.373, 5.738], [8.108, 4.556, 6.794], [7.948, 8.412, 7.427], [8.141, 2.042, 5.542], [8.122, 9.082, 11.516], [7.795, 2.672, 9.451], [8.818, 4.958, 11.793], [2.079, 4.817, 10.082], [5.373, 6.685, 11.124], [8.178, 8.204, 5.806], [6.577, 9.326, 11.084], [1.36, 10.481, 8.01], [1.685, 6.778, 5.612], [2.018, 2.027, 10.422], [6.47, 9.389, 9.454], [2.573, 7.616, 12.366], [8.206, 0.493, 6.096], [6.148, 6.028, 7.542], [9.271, 3.47, 12.168], [6.993, 0.261, 7.19], [2.227, 5.018, 13.124], [1.906, 8.924, 11.65], [1.627, 2.932, 8.14], [8.802, 3.104, 6.619], [9.991, 9.457, 9.635], [5.395, 8.51, 7.124], [6.852, 3.969, 9.045], [8.841, 2.72, 10.749], [4.44, 6.43, 9.828], [9.749, 0.4, 6.61], [2.838, 5.842, 6.266], [2.394, 3.282, 9.485], [8.484, 6.033, 10.654], [6.909, 6.324, 10.89], [6.639, 9.308, 7.859], [1.596, 1.596, 5.92], [1.688, 3.497, 13.255], [2.412, 4.269, 5.98], [5.455, 8.241, 11.535], [6.707, 1.638, 10.007], [9.667, 7.594, 5.616], [8.064, 9.692, 5.101], [3.393, 5.385, 9.211], [0.899, 9.18, 8.861], [7.376, 5.182, 8.111], [8.554, 5.81, 9.038], [8.8, 3.094, 13.727], [3.906, 3.816, 9.015], [4.542, 6.635, 22.088], [4.212, 8.384, 23.899], [3.063, 10.135, 23.473], [7.021, 4.885, 23.852], [3.139, 4.813, 19.654], [9.465, 8.388, 23.896], [7.063, 10.138, 21.893], [3.755, 6.57, 14.521], [0.4, 1.385, 22.366], [10.011, 4.796, 16.267], [5.656, 4.884, 22.374], [8.456, 4.942, 20.024], [3.066, 3.135, 23.47], [1.768, 4.89, 23.849], [5.855, 10.183, 18.29], [7.069, 6.629, 21.891], [8.44, 1.315, 19.961], [7.259, 10.13, 19.715], [4.539, 3.135, 22.08], [4.538, 10.138, 22.088], [9.791, 6.639, 22.083], [1.767, 1.385, 23.839], [9.464, 4.89, 23.899], [2.02, 10.143, 19.787], [3.222, 1.451, 20.068], [8.319, 6.635, 23.476], [5.654, 1.387, 22.378], [9.462, 1.381, 23.894], [8.318, 3.136, 23.481], [4.235, 8.19, 16.488], [1.814, 3.139, 21.886], [1.996, 3.094, 19.713], [6.216, 2.949, 14.58], [7.07, 3.136, 21.895], [5.749, 3.098, 18.413], [9.79, 3.139, 22.091], [0.608, 10.2, 18.271], [9.86, 1.444, 18.456], [9.784, 10.135, 22.078], [7.023, 8.385, 23.845], [9.842, 4.756, 18.472], [1.814, 10.132, 21.886], [1.818, 6.635, 21.886], [7.288, 3.118, 19.78], [7.227, 6.619, 19.795], [4.208, 1.39, 23.898], [4.526, 8.522, 18.56], [3.066, 6.634, 23.474], [0.66, 1.404, 20.189], [4.605, 1.332, 18.61], [1.871, 6.652, 19.772], [3.16, 8.406, 20.086], [0.682, 4.842, 20.201], [0.611, 3.133, 18.246], [0.405, 4.889, 22.372], [3.08, 6.932, 18.166], [1.771, 8.387, 23.843], [3.209, 2.711, 17.798], [0.652, 8.411, 20.18], [8.318, 10.134, 23.475], [7.02, 1.389, 23.854], [9.937, 8.562, 18.329], [2.403, 5.102, 16.428], [4.211, 4.881, 23.893], [0.404, 8.389, 22.368], [5.652, 8.386, 22.374], [8.031, 5.854, 17.758], [8.417, 8.327, 19.617], [5.887, 4.99, 20.134], [5.933, 1.347, 20.244], [8.209, 9.943, 14.645], [1.457, 7.495, 15.792], [4.886, 5.361, 16.942], [10.312, 6.509, 15.624], [8.587, 3.116, 18.246], [3.357, 10.204, 18.238], [9.684, 1.662, 16.284], [3.045, 6.822, 16.226], [8.187, 0.52, 16.058], [2.899, 3.381, 16.09], [8.485, 8.238, 14.848], [0.298, 6.633, 18.378], [9.42, 6.901, 14.1], [8.544, 10.312, 17.862], [9.922, 3.186, 15.284], [6.028, 7.089, 18.204], [1.319, 3.17, 14.842], [5.928, 8.42, 20.268], [6.751, 1.595, 15.808], [6.626, 6.02, 16.597], [6.818, 7.373, 15.496], [6.978, 4.626, 15.488], [4.358, 3.127, 15.068], [4.664, 4.602, 18.683], [9.403, 7.931, 16.531]]}, "structure_after_r2SCAN": {"cell_angstrom": [10.5, 10.5, 29.0], "elements": "O Si Si O O Si Si O O Si O O O O O O Si Si O O O O O Si O O O O O Si O O Si Si Si O O O O O Si O Si O O Si O Si O O O O O O Si Si Si O Si O Si O O O O O Si Si Si O O O O O Hf O O O O O Hf O Hf O Hf O O O O Hf O O O O O Hf O Hf Hf O Hf O O Hf Hf O O O O Hf O O Hf O O Hf Hf O Hf Hf O Hf Hf O O O Hf O O O O Hf O Hf O O Hf Hf O O O O O O O Ga O O O W Ga Ga Ga O O O Ga O O O O W O O O Ga O", "tags": "10001001011011011111001100001111101001110010110010011001110010110010011122221221212122121122222112222121121211221221121211111121211221122211111111111111111111111111111", "positions_angstrom": [[0.329, 3.371, 12.269], [0.858, 0.258, 6.488], [0.683, 7.931, 6.14], [0.767, 7.976, 7.77], [6.142, 2.781, 12.523], [5.648, 7.048, 6.394], [1.409, 3.101, 6.553], [4.65, 5.893, 12.315], [6.904, 7.275, 5.342], [2.858, 1.429, 11.621], [0.33, 9.159, 12.06], [8.52, 2.298, 8.015], [4.302, 1.699, 11.014], [6.074, 0.162, 11.959], [2.857, 6.079, 7.86], [2.624, 10.374, 11.982], [3.217, 6.337, 12.947], [5.85, 1.658, 11.414], [9.555, 7.298, 10.776], [1.97, 8.772, 10.003], [10.346, 3.455, 6.294], [1.143, 9.414, 5.606], [2.619, 2.348, 12.934], [9.595, 8.866, 11.039], [4.306, 6.373, 5.738], [8.108, 4.556, 6.794], [7.948, 8.412, 7.427], [8.141, 2.042, 5.542], [8.116, 9.277, 11.522], [7.768, 2.669, 9.436], [8.943, 5.083, 11.664], [2.032, 4.854, 10.058], [5.388, 6.72, 11.126], [8.178, 8.204, 5.806], [6.556, 9.414, 11.081], [1.36, 10.481, 8.01], [1.685, 6.778, 5.612], [1.954, 2.08, 10.444], [6.461, 9.406, 9.453], [2.553, 7.642, 12.257], [8.206, 0.493, 6.096], [6.148, 6.028, 7.542], [9.232, 3.58, 12.092], [6.993, 0.261, 7.19], [2.225, 5.069, 12.991], [1.89, 8.975, 11.614], [1.627, 2.932, 8.14], [8.802, 3.104, 6.619], [10.004, 9.555, 9.622], [5.395, 8.51, 7.124], [6.852, 3.969, 9.045], [8.781, 2.761, 10.741], [4.407, 6.453, 9.867], [9.749, 0.4, 6.61], [2.838, 5.842, 6.266], [2.363, 3.313, 9.49], [8.49, 6.14, 10.572], [6.902, 6.32, 10.845], [6.639, 9.308, 7.859], [1.596, 1.596, 5.92], [1.615, 3.581, 13.193], [2.412, 4.269, 5.98], [5.508, 8.267, 11.554], [6.665, 1.654, 10.005], [9.667, 7.594, 5.616], [8.064, 9.692, 5.101], [3.372, 5.407, 9.225], [0.899, 9.18, 8.861], [7.376, 5.182, 8.111], [8.554, 5.867, 8.977], [8.668, 3.407, 13.634], [3.89, 3.838, 9.061], [4.154, 7.257, 21.84], [3.824, 9.007, 23.651], [2.676, 10.757, 23.225], [6.633, 5.507, 23.604], [2.779, 5.431, 19.44], [9.078, 9.01, 23.648], [6.676, 10.76, 21.645], [3.63, 6.786, 14.439], [0.012, 2.007, 22.118], [9.731, 5.34, 16.009], [5.269, 5.506, 22.126], [8.091, 5.568, 19.76], [2.679, 3.757, 23.222], [1.381, 5.512, 23.601], [5.497, 10.782, 18.041], [6.682, 7.251, 21.643], [8.056, 1.916, 19.725], [6.884, 10.717, 19.473], [4.152, 3.757, 21.832], [4.15, 10.76, 21.84], [9.403, 7.261, 21.835], [1.38, 2.007, 23.591], [9.077, 5.512, 23.651], [1.657, 10.749, 19.545], [2.853, 2.042, 19.864], [7.932, 7.258, 23.228], [5.267, 2.009, 22.13], [9.075, 2.003, 23.646], [7.93, 3.758, 23.233], [3.86, 8.75, 16.203], [1.426, 3.761, 21.638], [1.642, 3.703, 19.491], [5.934, 3.446, 14.41], [6.682, 3.758, 21.647], [5.402, 3.699, 18.202], [9.402, 3.761, 21.843], [0.25, 10.795, 18.042], [9.505, 2.039, 18.255], [9.396, 10.757, 21.83], [6.636, 9.007, 23.597], [9.502, 5.358, 18.216], [1.426, 10.754, 21.638], [1.431, 7.257, 21.638], [6.943, 3.731, 19.54], [6.861, 7.234, 19.546], [3.821, 2.012, 23.65], [4.159, 9.124, 18.282], [2.679, 7.256, 23.226], [0.29, 2.019, 19.959], [4.253, 1.924, 18.411], [1.503, 7.262, 19.523], [2.787, 9.009, 19.825], [0.31, 5.456, 19.954], [0.264, 3.726, 18.02], [0.017, 5.511, 22.124], [2.712, 7.535, 17.912], [1.383, 9.009, 23.595], [2.882, 3.319, 17.655], [0.271, 9.021, 19.932], [7.93, 10.757, 23.227], [6.633, 2.011, 23.606], [9.573, 9.162, 18.084], [2.041, 5.621, 16.303], [3.823, 5.503, 23.645], [0.016, 9.011, 22.12], [5.265, 9.008, 22.126], [7.696, 6.443, 17.458], [8.051, 8.914, 19.381], [5.515, 5.614, 19.904], [5.561, 1.943, 20.012], [7.916, 10.522, 14.424], [1.195, 7.936, 15.352], [4.55, 5.949, 16.76], [9.997, 7.055, 15.331], [8.246, 3.722, 18.017], [2.999, 10.815, 18.001], [9.392, 2.176, 16.14], [2.745, 7.314, 15.99], [7.885, 1.072, 15.85], [2.635, 3.942, 15.943], [8.168, 8.806, 14.59], [-0.047, 7.238, 18.125], [9.038, 7.423, 13.842], [8.189, 10.868, 17.657], [9.742, 3.672, 15.152], [5.706, 7.724, 17.932], [1.143, 3.484, 14.779], [5.539, 9.032, 20.015], [6.458, 2.175, 15.708], [6.279, 6.613, 16.329], [6.493, 7.966, 15.23], [6.62, 5.206, 15.238], [4.089, 3.665, 14.915], [4.307, 5.197, 18.474], [9.157, 8.52, 16.243]]}, "run_times": ["melt and quench of 2 cells with the learned potential PET-MAD, 64 runs (167 atoms): 2,090 to 6,713 s each on 4 vCPUs (AMD EPYC, Intel Xeon).", "r²SCAN relaxation, 127 runs (167 atoms): 114 to 1,337 s each on 16 vCPUs (AMD EPYC, Intel Xeon).", "HSE06 single point, 4 runs (167 atoms): 432 to 1,443 s each on 16 vCPUs (AMD EPYC, Intel Xeon)."]}